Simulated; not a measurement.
{"formula": "CaSn2O3", "space_group": "Pnma", "property": "effective masses", "method": {"name": "r²SCAN+rVV10 without spin–orbit coupling or phonons, as the bare bands' conductivity masses, averaged over each edge's carriers at 300 K", "program": "The DFT code and BoltzTraP2 26.3.1", "known_error": "In our tests against HSE06 with spin–orbit coupling, r²SCAN's mean masses were 8% off for the electrons of 12 semiconductors and 13% off for the holes of nine, which were mostly too light."}, "notes": ["The layers lie in the ac plane.", "A carrier's mass is the harmonic mean over directions.", "The distance to the next band is the least at one k-point, among the states within 0.1 eV of the edge.", "Coordinates of k are in the reciprocal axes of the conventional cell.", "The remaining notes are on the crystal's structure and ground state.", "The gap in r²SCAN+rVV10 is typically 20 to 30% too narrow, by our tests."], "structure": {"cell": {"a": 5.722, "b": 13.943, "c": 5.387}, "sites": [["Ca", "4c", 0.2269, 0.25, 0.0368], ["Sn", "8d", 0.2339, 0.6029, 0.0032], ["O", "4c", 0.3175, 0.25, 0.6193], ["O", "8d", 0.0074, 0.6429, 0.7196]], "relaxed_in": "r²SCAN+rVV10", "starting_structure": "a calculated one from the Open Quantum Materials Database"}, "values": {"electron_mass_mₑ": 0.51, "electron_masses_by_direction_mₑ": {"along a": 0.26, "along b": 0.91, "along c": 1.0}, "electron_mass_within_layers_mₑ": 0.42, "electron_density_of_states_mass_mₑ": 0.63, "effective_density_of_conduction_states_at_300_K_per_cm3": 1.3e+19, "conduction_bottom_at": "Γ", "distance_to_the_next_conduction_band_eV": 0.28, "hole_mass_mₑ": 1.1, "hole_masses_by_direction_mₑ": {"along b": 0.53, "along c": 2.2, "along a": 3.3}, "hole_mass_within_layers_mₑ": 2.6, "hole_density_of_states_mass_mₑ": 2.7, "effective_density_of_valence_states_at_300_K_per_cm3": 1.1e+20, "valence_top_at": "near k = (0, 0, 0.25)", "distance_to_the_next_valence_band_eV": 0.15}, "ground_state": {"method": "r²SCAN+rVV10", "program": "dft", "energy_above_hull_meV_per_atom": 114, "magnetic_order": "none"}, "run_times": {"this_property": ["r²SCAN+rVV10 single point with band energies, 6 runs (24 atoms, 24 k-points): from 10 s (bands at 36 k-points) to 35 s (bands at 320 k-points) on 16 vCPUs (AMD EPYC), summing to 2.7 min.", "r²SCAN+rVV10 single point with band energies (24 atoms, 24 k-points, bands at 1 k-point): 23 s on 4 vCPUs (AMD EPYC).", "BoltzTraP2, band interpolation and Boltzmann transport (24 atoms, 5 bands, 693 irreducible k-points): 17 s on 4 vCPUs (AMD EPYC).", "Together these used 45 vCPU-minutes."]}}